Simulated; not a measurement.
{"formula": "Ti4CrFe3", "space_group": "P4/mmm", "property": "magnetic moments under pressure", "method": {"name": "r²SCAN, from cells of slightly less and more volume with the shape and atoms relaxed, at 0 K", "program": "dft", "known_error": "In our tests of r²SCAN on three strongly magnetic metals, the net moment's fall with pressure was within 12% of the measured one in two of them, but three times too small in YFe₂, and in 29 crystals whose d ln m/d ln V was 1 or more, another meta-GGA found no magnetic order in half, and typically differed by a factor of two in the rest."}, "notes": ["The remaining notes are on the crystal's structure and ground state.", "r²SCAN puts the magnetic metals Cr, Fe and Co too low in energy beside many of their compounds, so one that has been made can seem unstable, most of all where that element is among its competing phases.", "r²SCAN can give a metal moments that are too large, or that the real one lacks, and can choose the wrong order."], "values": {"log_moment_slope_with_log_volume": 4.97, "hydrostatic_bulk_modulus_GPa": 178}, "structure": {"cell": {"a": 2.956, "c": 12.007}, "sites": [["Ti", "2g", 0, 0, 0.1335], ["Ti", "2g", 0, 0, 0.3777], ["Cr", "1c", 0.5, 0.5, 0], ["Fe", "1d", 0.5, 0.5, 0.5], ["Fe", "2h", 0.5, 0.5, 0.2567]], "relaxed_in": "r²SCAN", "starting_structure": "a calculated one from the Alexandria database"}, "ground_state": {"method": "r²SCAN", "program": "dft", "energy_above_hull_meV_per_atom": 34, "magnetic_order": "antiferromagnetic"}, "notes_on_the_results": {"notes": ["With 2% less and more volume (steps of 0.02 in ln V), and the shape and atoms relaxed, in the same magnetic order, the pressure changes by +3.74 and −3.37 GPa, which is a bulk modulus of 178 GPa. Each 1% of volume changes a by 0.32% and c by 0.36%.", "The integral of the spin density's size, which is 0.44 μB per atom, changes by −8.06% when squeezed and by +11.82% when stretched, so d ln m/d ln V is 4.97."]}, "run_times": {"this_property": ["r²SCAN relaxation in a fixed cell, 5 runs (16 atoms, 400 k-points, spin-polarised): from 44 s (3 steps) to 2.4 min (4 steps) on 16 vCPUs, summing to 7.9 min."]}}